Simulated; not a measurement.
{"formula": "SrSe", "space_group": "Fm-3m", "property": "the electronic and static permittivities, Born charges and optical vibrations at Γ", "method": {"name": "a repeat of the dielectric response, starting from the crystal as relaxed in r²SCAN+rVV10", "program": "VASP 6.6.1", "run_in": "r²SCAN+rVV10", "the_first_calculation_was_run_in": "r²SCAN+rVV10", "as_run": ["VASP calculated the response to a field from finite fields, and the vibrations at Γ from displacements in r²SCAN+rVV10, for the crystal as our DFT code relaxed it."], "by_quantity": ["birefringence: r²SCAN+rVV10, of the electrons alone, at long wavelengths; in size", "refractive index: r²SCAN+rVV10, of the electrons alone, at long wavelengths"], "the_first_calculation_in_general": "Perturbation theory gives the electronic permittivity and, except in most magnets, the Born charges. Where it can't take the ground state's functional, another stands in. Harmonic vibrations give the ions' part. Against measurements, r²SCAN's electronic permittivity was typically 5% off (HSE06's 2%), at worst 31% high or 66% low, and the top frequency 3%. Across 120 crystals, r²SCAN's static permittivity was typically 4% off below 20, and 21% above. Our DFT code gives the electrons' response and force constants. A repeat uses VASP. Our own scripts take slopes where runs give only forces or Berry phases, impose symmetry and sum rules, find the modes, and apply Gonze and Lee's formulas.", "caveats": ["VASP's response to a field is on a fixed k-mesh, and unlike our DFT code's has no test of its own error."]}, "notes": ["VASP calculated the response to a field from finite fields, and the vibrations at Γ from displacements in r²SCAN+rVV10, for the crystal as our DFT code relaxed it.", "VASP's response to a field is on a fixed k-mesh, and unlike our DFT code's has no test of its own error. We set its finite fields up to 2.5 times as strong as those from which VASP warns of tunnelling."], "values": {"electronic_permittivity": 4.73, "static_permittivity": 10.2, "refractive_index": 2.174, "birefringence": 0, "lowest_optical_vibration_at_Γ_in_cm⁻¹": 140, "highest_vibration_at_Γ_without_the_longitudinal_shift_in_cm⁻¹": 140, "highest_vibration_at_Γ_with_the_longitudinal_shift_in_cm⁻¹": 206}, "structure": {"cell": {"a": 6.242}, "sites": [["Sr", "4a", 0, 0, 0], ["Se", "4b", 0.5, 0.5, 0.5]], "relaxed_in": "r²SCAN+rVV10", "starting_structure": "a measured one from the Crystallography Open Database"}, "notes_on_the_results": {"notes": ["Electronic permittivity ε∞, with the ions held: 4.73. Well below the gap and above the vibrations, the mean gives a refractive index of 2.174.", "Born charges in e, as means over directions: Sr +2.35, Se −2.35.", "Static permittivity, with the ions free and the cell held: 10.2. The ions' part comes from the vibration at 140 cm⁻¹, whose kinetic energy is 53% Se and 47% Sr.", "Optical vibrations at Γ, without the longitudinal shift, in cm⁻¹: 140* (×3). Those marked * are infrared-active. With the field that a long polar wave brings, the highest frequency in any direction is 206 cm⁻¹."]}, "run_times": {"this_calculation": ["VASP, r²SCAN+rVV10 finite-field permittivity and Born charges with their ground state (2 atoms, 5×5×5 k-mesh): 7.1 min on 16 vCPUs (AMD EPYC).", "VASP, r²SCAN+rVV10 forces in one displaced cell for Γ phonons, 2 runs (2 atoms, 5×5×5 k-mesh): 30 to 31 s each on 16 vCPUs.", "Together these used 2.2 vCPU-hours."]}}